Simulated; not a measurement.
{"formula": "KAuSe", "space_group": "Cmcm", "property": "phonon spectrum", "method": {"name": "harmonic phonons by finite displacements in r²SCAN+rVV10", "program": "Our DFT code for the forces and phonopy 4.13 for the interpolation, with our own scripts for the force constants and sums", "known_error": "In our tests of r²SCAN, 11 of 136 crystals with a measured structure had an imaginary mode, and in 7 crystals whose lowest mode was at 20i to 73i cm⁻¹, VASP's lay within 9 cm⁻¹ of it."}, "notes": ["The LO–TO splitting is from Born charges and ε∞ found by perturbation theory in our DFT code with r²SCAN.", "The optical frequencies at Γ are without the shift of the longitudinal modes.", "The zone's boundary is listed only where a wave doubles the cell.", "A negative frequency is an imaginary one.", "Wavevectors q are in the reciprocal axes of the conventional cell. After ≡ comes the shortest equivalent one.", "The values leave out spin–orbit coupling.", "The remaining notes are on the crystal's structure and ground state.", "The gap in r²SCAN+rVV10 is typically 20 to 30% too narrow, by our tests.", "With spin–orbit coupling a gap in r²SCAN+rVV10 is usually too narrow, so it needn't be nearer the real one than the gap without."], "caution": "Some of these results are doubtful; see the notes after them.", "values": {"has_imaginary_modes": null, "highest_frequency_cm-1": 246, "optical_frequencies_at_gamma_cm-1": [24, 45, 60, 63, 73, 80, 104, 115, 116, 146, 148, 190, 205, 219, 235], "highest_longitudinal_frequency_at_gamma_cm-1": 246, "frequencies_at_zone_boundary_cm-1": {"q = (1, 0, 0) ≡ (0, 1, 0)": [-6, 22, 27, 28, 43, 63, 63, 71, 82, 99, 118, 122, 145, 155, 183, 209, 224, 236], "q = (1, 0, 1/2)": [12, 12, 36, 36, 52, 52, 61, 61, 86, 86, 122, 122, 150, 150, 201, 201, 229, 229], "q = (0, 0, 1/2)": [20, 20, 36, 36, 52, 52, 59, 59, 94, 94, 118, 118, 147, 147, 201, 201, 232, 232], "q = (1/2, 1/2, 0)": [27, 38, 44, 44, 57, 63, 74, 81, 101, 102, 112, 119, 127, 145, 187, 208, 222, 238], "q = (1/2, 1/2, 1/2)": [31, 31, 42, 42, 50, 50, 89, 89, 93, 93, 119, 119, 132, 132, 200, 200, 230, 230]}, "dispersion_cm-1": {"(ζ, 0, 0)": {"ζ = 0": [0, 0, 0, 24, 45, 60, 63, 77, 80, 104, 115, 116, 146, 169, 190, 205, 219, 235], "ζ = 1/4*": [10, 12, 31, 45, 53, 60, 64, 81, 86, 102, 116, 119, 137, 159, 189, 205, 220, 236], "ζ = 1/2": [17, 21, 42, 44, 61, 62, 80, 81, 99, 100, 118, 120, 124, 139, 187, 207, 222, 237], "ζ = 3/4*": [20, 26, 39, 43, 51, 62, 63, 82, 84, 99, 118, 120, 136, 149, 185, 208, 223, 237], "ζ = 1": [-6, 22, 27, 28, 43, 63, 63, 71, 82, 99, 118, 122, 145, 155, 183, 209, 224, 236]}, "(0, ζ, 0)": {"ζ = 0": [0, 0, 0, 24, 45, 60, 65, 73, 80, 104, 116, 135, 146, 148, 190, 205, 219, 246], "ζ = 1/4*": [7, 16, 23, 27, 45, 61, 62, 73, 78, 104, 118, 130, 145, 149, 189, 206, 220, 244], "ζ = 1/2": [9, 20, 27, 43, 44, 59, 63, 72, 74, 104, 118, 123, 145, 152, 186, 208, 222, 241], "ζ = 3/4*": [-2, 21, 30, 37, 43, 61, 63, 71, 77, 101, 117, 123, 145, 154, 184, 209, 223, 238], "ζ = 1": [-6, 22, 27, 28, 43, 63, 63, 71, 82, 99, 118, 122, 145, 155, 183, 209, 224, 236]}, "(0, 0, ζ)": {"ζ = 0": [0, 0, 0, 24, 45, 63, 63, 73, 96, 104, 115, 116, 146, 148, 190, 205, 231, 235], "ζ = 1/8*": [6, 10, 13, 24, 46, 62, 62, 72, 96, 102, 116, 116, 146, 148, 191, 205, 231, 235], "ζ = 1/4*": [12, 20, 24, 25, 49, 58, 59, 69, 94, 99, 116, 118, 146, 148, 193, 204, 231, 234], "ζ = 3/8*": [16, 22, 30, 34, 53, 53, 55, 64, 94, 96, 117, 118, 147, 147, 197, 203, 231, 233], "ζ = 1/2": [20, 20, 36, 36, 52, 52, 59, 59, 94, 94, 118, 118, 147, 147, 201, 201, 232, 232]}}, "density_of_states": {"bin_width_cm-1": 20, "percent_of_modes": [3, 15, 15, 9, 12, 7, 10, 7, 0, 6, 6, 11, 0], "percent_imaginary": "<0.1"}, "mean_frequency_cm-1": null, "zero_point_energy_meV_per_atom": null, "vibrational_entropy_J_per_K_mol_atoms": null, "isochoric_heat_capacity_J_per_K_mol_atoms": null}, "structure": {"cell": {"a": 6.413, "b": 8.099, "c": 6.593}, "sites": [["K", "4c", 0, 0.3641, 0.25], ["Au", "4a", 0, 0, 0], ["Se", "4c", 0, 0.7785, 0.25]], "relaxed_in": "r²SCAN+rVV10", "starting_structure": "a measured one from the Crystallography Open Database"}, "ground_state": {"method": "r²SCAN+rVV10", "program": "our DFT code", "energy_above_hull_meV_per_atom": 0, "magnetic_order": "none"}, "notes_on_the_results": {"notes": ["The force constants are from frozen waves at 10 distinct wavevectors, on a superlattice that is at least 12 Å across. One more wave was calculated, where the interpolation was imaginary.", "It isn't settled whether any mode is imaginary. The lowest calculated mode is 6i cm⁻¹ at the zone-boundary point q = (1, 0, 0) ≡ (0, 1, 0). That mode's stiffness is within the calculation's noise of zero. It has 71% of its kinetic energy on Se and 29% on K, and moves the atoms mostly along a.", "The sums over the modes don't count as values, since they need every mode to be real, which is in doubt. With every imaginary mode taken as a real one of the same size, the sums over the zone give a mean frequency of 108 cm⁻¹, a zero-point energy of 20.1 meV per atom, and at 298 K an entropy of 47.4 and a heat capacity of 24.2 J/(K·mol of atoms). The lowest gap in the spectrum runs from 104 to 112 cm⁻¹.", "The dispersion's lines are in the reciprocal axes of the conventional cell, and run from Γ up to the wave that doubles the primitive cell. A point with * is interpolated, which is least sure for the lowest branches, and can make a real mode imaginary. At ζ = 0 the longitudinal modes have their shift for that direction. Here the interpolation may well make the lowest modes too soft."]}, "run_times": {"this_property": ["Our DFT code, r²SCAN+rVV10 single point, 10 runs (6 atoms): from 11 s to 20 s (both of those: 128 k-points) on 4 vCPUs (AMD EPYC), summing to 2.8 min.", "Our DFT code, r²SCAN+rVV10 single point, 37 runs: from 10 s (12 atoms, 64 k-points) to 70 s (48 atoms, 25 k-points) on 16 vCPUs (AMD EPYC), summing to 12 min.", "Our DFT code, r²SCAN DFPT permittivity and Born charges with their ground state (6 atoms, 108 k-points, further k-points of its own for the field's response): 12 s on 16 vCPUs (AMD EPYC).", "phonopy, phonon spectrum and thermal properties from given force constants (6 atoms): 2 s on 4 vCPUs (Intel Xeon).", "phonopy, phonon density of states from given force constants (6 atoms): 2 s on 4 vCPUs (Intel Xeon).", "phonopy, phonon dispersion from given force constants (6 atoms): 2 s on 4 vCPUs (Intel Xeon).", "Together these used 3.4 vCPU-hours."]}}